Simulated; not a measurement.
{"formula": "KMgH3", "space_group": "Pm-3m", "property": "Raman spectrum", "method": {"name": "harmonic modes at Γ, from force constants and Born charges by perturbation theory in r²SCAN", "program": "The DFT code, with our own scripts for the modes and their symmetries", "known_error": "In our tests on 40 insulators, half of 110 measured Raman lines were met within 1.4%, and nine in ten within 7%."}, "notes": ["The remaining notes are on the crystal's structure and ground state.", "The gap in r²SCAN is typically 20 to 30% too narrow, by our tests."], "caution": "The crystal's structure or ground state is in some doubt; see the notes after the results.", "values": {"lines_allowed_by_symmetry": 0, "strongest_line_cm-1": null, "strongest_line_percent_of_area": null, "strongest_line_efficiency_1e-9_per_cm_per_sr": 0, "total_efficiency_1e-9_per_cm_per_sr": 0, "lines": [], "optical_modes_by_where_symmetry_allows_them": {"infrared": "3T1u", "neither Raman nor infrared": "T2u"}, "mean_electronic_permittivity": 3.29}, "structure": {"cell": {"a": 3.992}, "sites": [["K", "1a", 0, 0, 0], ["Mg", "1b", 0.5, 0.5, 0.5], ["H", "3c", 0, 0.5, 0.5]], "relaxed_in": "r²SCAN", "starting_structure": "a measured one from the Crystallography Open Database"}, "ground_state": {"method": "r²SCAN", "program": "dft", "energy_above_hull_meV_per_atom": 0, "magnetic_order": "none"}, "notes_on_the_results": {"notes": ["There is no first-order Raman line. Weaker scattering by pairs of phonons isn't calculated.", "A separate calculation of its harmonic spectrum, by frozen waves, found no imaginary mode at its own wavevectors.", "The remaining notes are on the crystal's structure and ground state.", "Learned potentials relaxed some other structures of this formula and put them higher, and DFT didn't calculate them, so one may still be lower."]}, "run_times": {"this_property": ["r²SCAN DFPT Γ-point phonons, permittivity and Born charges with their ground state (5 atoms, 128 k-points, further k-points of its own for the field's response): 12 s on 4 vCPUs (AMD EPYC)."]}}